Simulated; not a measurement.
{"formula": "Cs2PbCrCl6", "space_group": "I4/m", "property": "refractive index and optical absorption", "method": {"name": "r²SCAN+U+rVV10 by independent particles, moved to HSE06's gap, without excitons, local fields, phonons or spin–orbit coupling", "program": "dft", "known_error": "We have no test on magnets, and in our tests on 54 other crystals with direct gaps over 1.2 eV, it missed the refractive index measured below the gap by 3% on average."}, "notes": ["Spin–orbit coupling, which is left out, narrows the band gap by an estimated 0.09 eV, and may move the onsets by as much.", "The onsets share the error of HSE06's gap. In our tests on 44 magnetic insulators of 3d metals, HSE06 missed the measured gap, mostly an edge of absorption, by 0.7 eV on average, and was usually too wide.", "The remaining notes are on the crystal's structure and ground state.", "In our tests on five chlorides and bromides, the gap in r²SCAN with a U was up to 1.5 eV too narrow.", "r²SCAN+U+rVV10 can choose the wrong magnetic order, or give one to a crystal that really has none."], "caution": "Some of these results are doubtful; see the notes after them.", "structure": {"cell": {"a": 7.364, "c": 11.11}, "sites": [["Cs", "4d", 0, 0.5, 0.25], ["Pb", "2a", 0, 0, 0], ["Cr", "2b", 0, 0, 0.5], ["Cl", "4e", 0, 0, 0.2543], ["Cl", "8h", 0.2377, 0.304, 0]], "relaxed_in": "r²SCAN+U+rVV10 (U = 1 eV on Cr)", "starting_structure": "a calculated one from the Open Quantum Materials Database"}, "values": {"refractive_index_at_long_wavelengths": 1.83, "electronic_permittivity": 3.34, "refractive_index_at_589_nm": 1.88, "refractive_index_at_589_nm_by_polarisation": {"across c": 1.86, "along c": 1.9}, "birefringence_at_long_wavelengths": 0.026, "birefringence_at_589_nm": 0.034, "abbe_number": null, "onset_of_direct_absorption_at_1_per_μm_eV": 2.72, "onset_above_band_gap_eV": 0.13, "onset_of_direct_absorption_at_10_per_μm_eV": 4.57, "direct_absorption_at_589_nm_per_μm": 0, "efficiency_of_an_ideal_solar_cell_0.5_μm_thick_by_direct_absorption_percent": 3.4}, "ground_state": {"method": "r²SCAN+U+rVV10", "program": "dft", "energy_above_hull_meV_per_atom": 20, "magnetic_order": "antiferromagnetic"}, "notes_on_the_results": {"notes": ["Every transition is moved up by 1.41 eV, which makes the least direct gap 2.62 eV, as in HSE06. The band gap in HSE06 is 2.59 eV, and without phonons nothing is absorbed between the two.", "The transition across r²SCAN+U+rVV10's least direct gap is forbidden or nearly so: its Kane energy 2|p|²/m is under 0.01 eV. The first transition at that point whose mean Kane energy is 1 eV or more lies 2.04 eV higher.", "Some polarisation reaches 1 per μm at 2.67 eV, but from 2.95 to 4.04 eV none does, and only at 4.22 eV do they all. By axis, it is first reached at 2.69 eV across c and 2.85 eV along c. In between, the strongest absorption falls back to 0.00 per μm, at 3.10 eV.", "Up to 10 eV, the mean ε₂, smoothed by 0.1 eV, has peaks of 3.5 at 4.8 eV, 1.0 at 5.6 eV, 3.8 at 7.0 eV and 3.1 at 8.4 eV.", "The mean index rises by 0.0478 from 656 to 486 nm, for an Abbe number of 18.3, which doesn't count, since the crystal absorbs at or near those wavelengths.", "Sunlight (AM1.5G) offers 5.1 mA/cm² above the band gap of 2.59 eV, of which a film 500 nm thick on a mirror, with no reflection at its front, absorbs 1.6. With only the radiative loss of a perfect absorber with that gap, a film's efficiency would be 3.4%. That is as uncertain as the absorption near the edge.", "The shift exceeds the gap that it corrects, so the strength of the absorption near the edge is uncertain. Where that absorption is strong, the index is uncertain too, even at long wavelengths. In a magnet one shift for all transitions is crude, and those within an ion's own shell, which colour many such crystals, are missing. If p, d or f levels of Pb form a band edge, spin–orbit coupling mixes them, which can brighten a weak or forbidden transition, though not one that parity forbids, and can shrink the spread between polarisations.", "The order of its spins splits polarisations that the given structure makes alike, so the spread of the onsets is unsure, and the birefringence may owe something to that order.", "A weaker band lies below the main absorption, and the onset at 1 per μm may be either's.", "The remaining notes are on the crystal's structure and ground state.", "The spins lie 7.4 Å or more apart and hardly couple, so they would be paramagnetic at all but the lowest temperatures."]}, "run_times": {"this_property": ["HSE06 single point with band energies (20 atoms, 18 k-points, bands at 8 k-points, spin-polarised): 48 s on 32 vCPUs (Intel Xeon).", "r²SCAN+U+rVV10 single point with independent-particle optics (20 atoms, 64 k-points, 204 bands, k·p interpolation between the k-points, spin-polarised): 3.0 min on 16 vCPUs (Intel Xeon).", "r²SCAN+U+rVV10 single point with independent-particle optics (20 atoms, 64 k-points, 1 k-point for the optics, 42 empty bands, spin-polarised): 67 s on 16 vCPUs (Intel Xeon).", "Together these used 91 vCPU-minutes."]}}